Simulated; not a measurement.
{"formula": "BaSrCu2O4", "space_group": "P4/mmm", "property": "a calculation that gave no result", "of": {"calculation": "magnetocrystalline anisotropy", "settings": {"functional": "r2SCAN", "self-consistent": true}}, "method": {"name": "magnetocrystalline anisotropy, for the crystal as relaxed in r²SCAN+U (U = 3 eV on Cu)", "program": "dft"}, "notes": ["The remaining notes are on the crystal's structure and ground state.", "In our tests on ten oxides and oxychlorides of divalent Cu, the gap in r²SCAN with a U missed measured ones by 0.4 eV on average, and was from 1.0 too narrow to 0.4 too wide.", "r²SCAN+U can choose the wrong magnetic order, or give one to a crystal that really has none."], "structure": {"cell": {"a": 3.953, "c": 7.239}, "sites": [["Ba", "1a", 0, 0, 0], ["Sr", "1b", 0, 0, 0.5], ["Cu", "2h", 0.5, 0.5, 0.2698], ["O", "4i", 0, 0.5, 0.266]], "relaxed_in": "r²SCAN+U (U = 3 eV on Cu)", "starting_structure": "a calculated one from the Materials Project"}, "ground_state": {"method": "r²SCAN+U", "program": "dft", "energy_above_hull_meV_per_atom": 37, "magnetic_order": "antiferromagnetic"}, "notes_on_the_results": {"notes": ["The anisotropy is not settled, since with spin–orbit coupling it is left with under 0.1 eV of gap. The finest k-mesh has 245 points, with a smearing of 0.1 eV."]}, "run_times": {"this_calculation": ["r²SCAN single point with force-theorem magnetic anisotropy, stopped by an error (16 atoms, 64 k-points, spin-polarised): 36 s on 16 vCPUs (Intel Xeon).", "r²SCAN single point (16 atoms, 64 k-points, spin-polarised): 75 s on 4 vCPUs (Intel Xeon).", "r²SCAN single point (16 atoms, 245 k-points, spin-polarised): 34 s on 16 vCPUs (Intel Xeon).", "pymatgen, Ewald sums of magnetic dipoles: 1 s on 4 vCPUs (AMD EPYC).", "r²SCAN+SOC single point, 4 runs (16 atoms): from 64 s to 4.3 min (both of those: 245 k-points) on 16 vCPUs, summing to 13 min.", "Together these used 3.7 vCPU-hours."]}}